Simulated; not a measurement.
{"material": "amorphous LaNbO₄ on 4H-SiC", "family": "amorphous insulators on GaN and silicon carbide", "design": {"channel": "4H-SiC", "host": "La", "guest": "Nb", "share": 0.5, "nitrogen": 0}, "what": "one periodic stack of amorphous LaNbO₄ and 4H-SiC(0001), with two interfaces", "formula": "La15Nb15C120H24O72Si120", "method": "Quenched from the melt with the learned potential PET-MAD, and partly relaxed in r²SCAN with the channel's inner planes held. The barriers use this stack's line-up, HSE06 edges for the channel, and dielectric-dependent PBE0 edges for the vibrating glass. The channel is two mirrored halves, whose backs are capped with hydrogen and face each other across a gap.", "check_against_measurements": {"summary": "Barriers for holes were compared with 18 photoemission values from three groups, mostly of simple oxides on GaN. A change of insulator within one group's values was 0.63 eV off, against 1.03 eV for predicting no change, but among the metal oxides alone it was hardly better than predicting no change. Barriers for electrons failed the same check (1.6 eV off, no better than no change), and oxynitrides, the interface's own dipole and the other properties are unchecked.", "properties": {"barrier for holes": {"bar": "missed, with an error in a change of 0.63 eV, where 0.5 was allowed and predicting no change gives 1.03", "least_change_taken_as_resolved": "0.65 eV"}}, "failed": {"barrier for electrons": "an error in a change of 1.63 eV, against a bar of 0.50 and 1.60 for predicting no change"}}, "known_limit": "Against 12 measured cases on GaN and SiC, ten of this method's conduction edges were within about 0.8 eV, as often high as low. MgO's was about 3 eV too low, and that of an oxide of Al and Ti 1.5 eV too high. So a change in the barrier for electrons between insulators was no better than predicting none.", "caveats": ["By our own rule, a cell is partly crystallised if its cations' strongest Bragg peak is over half a perfect crystal's. Glassy ones have 0.15 to 0.4 of it, and some lie between.", "The hybrid's gaps of these glasses can miss those of real films by about 2 eV either way. Silica's is 9.9 eV against a measured 8.9 (Afanas'ev and Stesmans, 2000), and MgO's barriers on GaN are 2.3 eV for holes and 0.1 for electrons, against a measured 1.2 and 2.8 (Supardan and colleagues, 2019)."], "quench_ps": 13.8, "partly_crystallised": false, "strongest_bragg_peak_of_the_cations": 0.28, "barriers_ev": {"electrons": -0.19, "holes": 2.413}, "r2scan_gap_at_one_k_point_ev": 1.795, "largest_force_left_ev_angstrom": 0.246, "structure_from_learned_potential": {"lattice_angstrom": [[9.228, 5.328, 0.0], [-9.228, 5.328, 0.0], [0.0, 0.0, 46.773]], "sites_fractional": [["Si", 0.9982, 0.5024, 0.5856], ["Si", 0.1676, 0.8381, 0.5849], ["Si", 0.9961, 0.0001, 0.583], ["Si", 0.1632, 0.3307, 0.5867], ["Si", 0.3345, 0.6693, 0.5872], ["Si", 0.3327, 0.1669, 0.5849], ["Si", 0.4957, 0.4967, 0.588], ["Si", 0.6644, 0.8345, 0.5869], ["Si", 0.4987, 0.0019, 0.585], ["Si", 0.6677, 0.3363, 0.5852], ["Si", 0.8327, 0.6701, 0.5851], ["Si", 0.8354, 0.1666, 0.5864], ["C", 0.1666, 0.6693, 0.5734], ["C", 0.332, 0.0014, 0.5716], ["C", 0.1658, 0.167, 0.5721], ["C", 0.331, 0.4992, 0.5736], ["C", 0.4988, 0.8341, 0.5723], ["C", 0.4999, 0.3339, 0.5724], ["C", 0.6632, 0.6653, 0.5737], ["C", 0.8304, 0.0001, 0.5716], ["C", 0.6693, 0.1698, 0.5729], ["C", 0.8326, 0.5029, 0.5721], ["C", 0.9992, 0.8341, 0.5715], ["C", 0.9997, 0.3355, 0.5729], ["Si", 0.167, 0.6672, 0.5324], ["Si", 0.333, 0.0, 0.5316], ["Si", 0.1668, 0.1672, 0.5318], ["Si", 0.3331, 0.5, 0.5329], ["Si", 0.4998, 0.8331, 0.5323], ["Si", 0.5001, 0.3338, 0.5321], ["Si", 0.6654, 0.6661, 0.5327], ["Si", 0.8321, 0.9999, 0.5318], ["Si", 0.6675, 0.1672, 0.5323], ["Si", 0.833, 0.5003, 0.5319], ["Si", 0.9998, 0.8332, 0.5315], ["Si", 0.0, 0.3337, 0.5324], ["C", 0.1667, 0.5, 0.5187], ["C", 0.3333, 0.8333, 0.5187], ["C", 0.1667, 1.0, 0.5187], ["C", 0.3333, 0.3333, 0.5187], ["C", 0.5, 0.6667, 0.5187], ["C", 0.5, 0.1667, 0.5187], ["C", 0.6667, 0.5, 0.5187], ["C", 0.8333, 0.8333, 0.5187], ["C", 0.6667, 1.0, 0.5187], ["C", 0.8333, 0.3333, 0.5187], ["C", 0.0, 0.6667, 0.5187], ["C", 0.0, 0.1667, 0.5187], ["Si", 0.1667, 0.5, 0.4782], ["Si", 0.3333, 0.8333, 0.4782], ["Si", 0.1667, 1.0, 0.4782], ["Si", 0.3333, 0.3333, 0.4782], ["Si", 0.5, 0.6667, 0.4782], ["Si", 0.5, 0.1667, 0.4782], ["Si", 0.6667, 0.5, 0.4782], ["Si", 0.8333, 0.8333, 0.4782], ["Si", 0.6667, 1.0, 0.4782], ["Si", 0.8333, 0.3333, 0.4782], ["Si", 0.0, 0.6667, 0.4782], ["Si", 0.0, 0.1667, 0.4782], ["C", 0.1667, 0.6667, 0.4647], ["C", 0.3333, 0.0, 0.4647], ["C", 0.1667, 0.1667, 0.4647], ["C", 0.3333, 0.5, 0.4647], ["C", 0.5, 0.8333, 0.4647], ["C", 0.5, 0.3333, 0.4647], ["C", 0.6667, 0.6667, 0.4647], ["C", 0.8333, 0.0, 0.4647], ["C", 0.6667, 0.1667, 0.4647], ["C", 0.8333, 0.5, 0.4647], ["C", 0.0, 0.8333, 0.4647], ["C", 0.0, 0.3333, 0.4647], ["Si", 0.1667, 0.6667, 0.4244], ["Si", 0.3333, 0.0, 0.4244], ["Si", 0.1667, 0.1667, 0.4244], ["Si", 0.3333, 0.5, 0.4244], ["Si", 0.5, 0.8333, 0.4244], ["Si", 0.5, 0.3333, 0.4244], ["Si", 0.6667, 0.6667, 0.4244], ["Si", 0.8333, 0.0, 0.4244], ["Si", 0.6667, 0.1667, 0.4244], ["Si", 0.8333, 0.5, 0.4244], ["Si", 0.0, 0.8333, 0.4244], ["Si", 0.0, 0.3333, 0.4244], ["C", 1.0, 0.5, 0.4111], ["C", 0.1667, 0.8333, 0.4111], ["C", 0.0, 0.0, 0.4111], ["C", 0.1667, 0.3333, 0.4111], ["C", 0.3333, 0.6667, 0.4111], ["C", 0.3333, 0.1667, 0.4111], ["C", 0.5, 0.5, 0.4111], ["C", 0.6667, 0.8333, 0.4111], ["C", 0.5, 1.0, 0.4111], ["C", 0.6667, 0.3333, 0.4111], ["C", 0.8333, 0.6667, 0.4111], ["C", 0.8333, 0.1667, 0.4111], ["Si", 1.0, 0.5, 0.3706], ["Si", 0.1667, 0.8333, 0.3706], ["Si", 0.0, 0.0, 0.3706], ["Si", 0.1667, 0.3333, 0.3706], ["Si", 0.3333, 0.6667, 0.3706], ["Si", 0.3333, 0.1667, 0.3706], ["Si", 0.5, 0.5, 0.3706], ["Si", 0.6667, 0.8333, 0.3706], ["Si", 0.5, 1.0, 0.3706], ["Si", 0.6667, 0.3333, 0.3706], ["Si", 0.8333, 0.6667, 0.3706], ["Si", 0.8333, 0.1667, 0.3706], ["C", 0.1667, 0.6667, 0.3571], ["C", 0.3333, 0.0, 0.3571], ["C", 0.1667, 0.1667, 0.3571], ["C", 0.3333, 0.5, 0.3571], ["C", 0.5, 0.8333, 0.3571], ["C", 0.5, 0.3333, 0.3571], ["C", 0.6667, 0.6667, 0.3571], ["C", 0.8333, 0.0, 0.3571], ["C", 0.6667, 0.1667, 0.3571], ["C", 0.8333, 0.5, 0.3571], ["C", 0.0, 0.8333, 0.3571], ["C", 0.0, 0.3333, 0.3571], ["H", 0.1667, 0.6667, 0.3342], ["H", 0.3333, 0.0, 0.3342], ["H", 0.1667, 0.1667, 0.3342], ["H", 0.3333, 0.5, 0.3342], ["H", 0.5, 0.8333, 0.3342], ["H", 0.5, 0.3333, 0.3342], ["H", 0.6667, 0.6667, 0.3342], ["H", 0.8333, 0.0, 0.3342], ["H", 0.6667, 0.1667, 0.3342], ["H", 0.8333, 0.5, 0.3342], ["H", 0.0, 0.8333, 0.3342], ["H", 0.0, 0.3333, 0.3342], ["Si", 0.9996, 0.4996, 0.9978], ["Si", 0.1688, 0.837, 0.9999], ["Si", 0.0004, 0.0038, 0.0016], ["Si", 0.1733, 0.3365, 0.999], ["Si", 0.3318, 0.6661, 0.0001], ["Si", 0.3369, 0.1708, 0.9983], ["Si", 0.5022, 0.5028, 0.0009], ["Si", 0.6713, 0.8357, 0.0], ["Si", 0.5019, 0.9956, 0.9997], ["Si", 0.6646, 0.3289, 0.0001], ["Si", 0.835, 0.6694, 0.0013], ["Si", 0.8324, 0.1665, 0.9998], ["C", 0.1649, 0.6681, 0.0124], ["C", 0.3361, 0.0027, 0.0121], ["C", 0.1704, 0.169, 0.0129], ["C", 0.3348, 0.5011, 0.0136], ["C", 0.5012, 0.8312, 0.0136], ["C", 0.5006, 0.3344, 0.0133], ["C", 0.6689, 0.6681, 0.0136], ["C", 0.8344, 0.002, 0.0141], ["C", 0.6658, 0.1645, 0.0136], ["C", 0.8328, 0.4995, 0.0125], ["C", 0.002, 0.8359, 0.0137], ["C", 0.0034, 0.3349, 0.012], ["Si", 0.166, 0.6668, 0.0534], ["Si", 0.3339, 0.0007, 0.0533], ["Si", 0.1677, 0.1675, 0.0536], ["Si", 0.3332, 0.5, 0.0539], ["Si", 0.5004, 0.8331, 0.0538], ["Si", 0.4998, 0.3331, 0.0538], ["Si", 0.6669, 0.6668, 0.0541], ["Si", 0.8332, 0.0005, 0.0541], ["Si", 0.6664, 0.1661, 0.0538], ["Si", 0.8333, 0.4997, 0.0535], ["Si", 0.0005, 0.8336, 0.0542], ["Si", 0.0009, 0.3339, 0.0531], ["C", 0.1667, 0.5, 0.0672], ["C", 0.3333, 0.8333, 0.0672], ["C", 0.1667, 1.0, 0.0672], ["C", 0.3333, 0.3333, 0.0672], ["C", 0.5, 0.6667, 0.0672], ["C", 0.5, 0.1667, 0.0672], ["C", 0.6667, 0.5, 0.0672], ["C", 0.8333, 0.8333, 0.0672], ["C", 0.6667, 1.0, 0.0672], ["C", 0.8333, 0.3333, 0.0672], ["C", 0.0, 0.6667, 0.0672], ["C", 0.0, 0.1667, 0.0672], ["Si", 0.1667, 0.5, 0.1077], ["Si", 0.3333, 0.8333, 0.1077], ["Si", 0.1667, 1.0, 0.1077], ["Si", 0.3333, 0.3333, 0.1077], ["Si", 0.5, 0.6667, 0.1077], ["Si", 0.5, 0.1667, 0.1077], ["Si", 0.6667, 0.5, 0.1077], ["Si", 0.8333, 0.8333, 0.1077], ["Si", 0.6667, 1.0, 0.1077], ["Si", 0.8333, 0.3333, 0.1077], ["Si", 0.0, 0.6667, 0.1077], ["Si", 0.0, 0.1667, 0.1077], ["C", 0.1667, 0.6667, 0.1211], ["C", 0.3333, 0.0, 0.1211], ["C", 0.1667, 0.1667, 0.1211], ["C", 0.3333, 0.5, 0.1211], ["C", 0.5, 0.8333, 0.1211], ["C", 0.5, 0.3333, 0.1211], ["C", 0.6667, 0.6667, 0.1211], ["C", 0.8333, 0.0, 0.1211], ["C", 0.6667, 0.1667, 0.1211], ["C", 0.8333, 0.5, 0.1211], ["C", 0.0, 0.8333, 0.1211], ["C", 0.0, 0.3333, 0.1211], ["Si", 0.1667, 0.6667, 0.1615], ["Si", 0.3333, 0.0, 0.1615], ["Si", 0.1667, 0.1667, 0.1615], ["Si", 0.3333, 0.5, 0.1615], ["Si", 0.5, 0.8333, 0.1615], ["Si", 0.5, 0.3333, 0.1615], ["Si", 0.6667, 0.6667, 0.1615], ["Si", 0.8333, 0.0, 0.1615], ["Si", 0.6667, 0.1667, 0.1615], ["Si", 0.8333, 0.5, 0.1615], ["Si", 0.0, 0.8333, 0.1615], ["Si", 0.0, 0.3333, 0.1615], ["C", 1.0, 0.5, 0.1748], ["C", 0.1667, 0.8333, 0.1748], ["C", 0.0, 0.0, 0.1748], ["C", 0.1667, 0.3333, 0.1748], ["C", 0.3333, 0.6667, 0.1748], ["C", 0.3333, 0.1667, 0.1748], ["C", 0.5, 0.5, 0.1748], ["C", 0.6667, 0.8333, 0.1748], ["C", 0.5, 1.0, 0.1748], ["C", 0.6667, 0.3333, 0.1748], ["C", 0.8333, 0.6667, 0.1748], ["C", 0.8333, 0.1667, 0.1748], ["Si", 1.0, 0.5, 0.2153], ["Si", 0.1667, 0.8333, 0.2153], ["Si", 0.0, 0.0, 0.2153], ["Si", 0.1667, 0.3333, 0.2153], ["Si", 0.3333, 0.6667, 0.2153], ["Si", 0.3333, 0.1667, 0.2153], ["Si", 0.5, 0.5, 0.2153], ["Si", 0.6667, 0.8333, 0.2153], ["Si", 0.5, 1.0, 0.2153], ["Si", 0.6667, 0.3333, 0.2153], ["Si", 0.8333, 0.6667, 0.2153], ["Si", 0.8333, 0.1667, 0.2153], ["C", 0.1667, 0.6667, 0.2288], ["C", 0.3333, 0.0, 0.2288], ["C", 0.1667, 0.1667, 0.2288], ["C", 0.3333, 0.5, 0.2288], ["C", 0.5, 0.8333, 0.2288], ["C", 0.5, 0.3333, 0.2288], ["C", 0.6667, 0.6667, 0.2288], ["C", 0.8333, 0.0, 0.2288], ["C", 0.6667, 0.1667, 0.2288], ["C", 0.8333, 0.5, 0.2288], ["C", 0.0, 0.8333, 0.2288], ["C", 0.0, 0.3333, 0.2288], ["H", 0.1667, 0.6667, 0.2517], ["H", 0.3333, 0.0, 0.2517], ["H", 0.1667, 0.1667, 0.2517], ["H", 0.3333, 0.5, 0.2517], ["H", 0.5, 0.8333, 0.2517], ["H", 0.5, 0.3333, 0.2517], ["H", 0.6667, 0.6667, 0.2517], ["H", 0.8333, 0.0, 0.2517], ["H", 0.6667, 0.1667, 0.2517], ["H", 0.8333, 0.5, 0.2517], ["H", 0.0, 0.8333, 0.2517], ["H", 0.0, 0.3333, 0.2517], ["O", 0.9027, 0.4742, 0.8561], ["Nb", 0.8913, 0.3132, 0.8729], ["La", 0.775, 0.9294, 0.8402], ["O", 0.6556, 0.3142, 0.9652], ["O", 0.813, 0.1561, 0.8501], ["O", 0.6649, 0.8411, 0.6211], ["Nb", 0.1579, 0.6029, 0.7525], ["O", 0.5731, 0.4597, 0.7761], ["O", 0.4013, 0.5259, 0.9119], ["Nb", 0.0036, 0.8427, 0.9428], ["O", 0.2371, 0.8405, 0.8133], ["O", 0.1605, 0.8577, 0.6208], ["O", 0.4812, 0.4737, 0.6227], ["O", 0.8431, 0.0306, 0.7972], ["Nb", 0.1512, 0.0575, 0.8814], ["O", 0.9974, 0.0028, 0.9663], ["O", 0.8127, 0.4396, 0.7802], ["O", 0.4932, 0.0113, 0.6188], ["Nb", 0.6008, 0.5861, 0.8099], ["O", 0.8213, 0.071, 0.674], ["La", 0.3151, 0.5086, 0.656], ["O", 0.3345, 0.8018, 0.7543], ["La", 0.815, 0.481, 0.933], ["O", 0.0475, 0.2229, 0.7495], ["O", 0.4992, 0.5033, 0.9655], ["O", 0.576, 0.6746, 0.8438], ["O", 0.4495, 0.7288, 0.684], ["O", 0.7281, 0.4342, 0.7258], ["La", 0.2475, 0.9578, 0.7722], ["Nb", 0.5565, 0.4094, 0.7076], ["O", 0.248, 0.957, 0.8863], ["O", 0.5279, 0.3535, 0.9176], ["O", 0.0854, 0.294, 0.6751], ["O", 0.3666, 0.4865, 0.8111], ["O", 0.6663, 0.4618, 0.6693], ["O", 0.2292, 0.2323, 0.9094], ["O", 0.453, 0.0988, 0.8508], ["O", 0.6804, 0.8348, 0.9654], ["O", 0.3437, 0.1718, 0.6201], ["O", 0.8086, 0.6834, 0.8066], ["La", 0.8895, 0.256, 0.7121], ["La", 0.3256, 0.4619, 0.8646], ["O", 0.865, 0.3714, 0.6717], ["La", 0.3873, 0.7244, 0.8066], ["O", 0.5147, 0.1657, 0.6695], ["La", 0.4991, 0.7605, 0.9354], ["Nb", 0.0121, 0.8466, 0.6438], ["O", 0.5327, 0.9129, 0.8384], ["O", 0.5841, 0.5816, 0.7207], ["O", 0.3249, 0.6612, 0.9656], ["Nb", 0.9181, 0.0353, 0.762], ["O", 0.9867, 0.4953, 0.9631], ["Nb", 0.8484, 0.4964, 0.6502], ["La", 0.0003, 0.6253, 0.8171], ["O", 0.8279, 0.1613, 0.9652], ["Nb", 0.49, 0.2865, 0.6473], ["O", 0.8479, 0.6876, 0.9651], ["La", 0.821, 0.658, 0.754], ["La", 0.9932, 0.19, 0.9343], ["O", 0.6848, 0.175, 0.7449], ["Nb", 0.3921, 0.8959, 0.8641], ["O", 0.0549, 0.7085, 0.7639], ["La", 0.5202, 0.7703, 0.7297], ["O", 0.336, 0.6702, 0.6218], ["O", 0.4472, 0.2638, 0.7356], ["O", 0.0063, 0.9237, 0.7608], ["O", 0.3492, 0.1871, 0.9625], ["O", 0.0391, 0.499, 0.7234], ["O", 0.285, 0.6927, 0.8573], ["O", 0.0078, 0.9801, 0.9133], ["Nb", 0.4203, 0.2148, 0.8266], ["O", 0.5544, 0.4056, 0.834], ["O", 0.5909, 0.7223, 0.7838], ["O", 0.7767, 0.9554, 0.7345], ["O", 0.0737, 0.345, 0.8829], ["O", 0.4986, 0.9808, 0.9647], ["O", 0.0407, 0.9982, 0.6676], ["O", 0.2788, 0.2184, 0.8554], ["O", 0.6729, 0.3536, 0.6212], ["Nb", 0.6433, 0.2996, 0.7638], ["O", 0.9683, 0.7144, 0.9143], ["O", 0.7842, 0.2669, 0.9072], ["O", 0.1606, 0.8528, 0.9636], ["O", 0.2709, 0.1639, 0.7982], ["O", 0.964, 0.687, 0.6686], ["O", 0.4005, 0.3458, 0.6773], ["O", 0.9877, 0.9926, 0.6182], ["O", 0.3091, 0.5527, 0.7441], ["O", 0.851, 0.1606, 0.6212], ["La", 0.3044, 0.36, 0.7675], ["O", 0.1478, 0.3094, 0.6216], ["O", 0.1338, 0.5339, 0.7902], ["Nb", 0.3819, 0.3694, 0.9356], ["Nb", 0.9824, 0.1438, 0.6502], ["O", 0.1929, 0.3343, 0.9634], ["O", 0.4865, 0.9239, 0.8987], ["O", 0.8511, 0.6845, 0.6207], ["La", 0.5022, 0.125, 0.9306], ["La", 0.5756, 0.9346, 0.6534], ["O", 0.0067, 0.9684, 0.8551], ["O", 0.515, 0.1719, 0.7928], ["O", 0.9795, 0.5055, 0.6205]]}, "structure_after_r2scan": {"lattice_angstrom": [[9.228, 5.328, 0.0], [-9.228, 5.328, 0.0], [0.0, 0.0, 46.773]], "sites_fractional": [["Si", 0.9983, 0.5019, 0.5858], ["Si", 0.1678, 0.8378, 0.5852], ["Si", 0.9965, 0.9999, 0.5831], ["Si", 0.1625, 0.3298, 0.5868], ["Si", 0.3357, 0.6702, 0.5876], ["Si", 0.3331, 0.1664, 0.585], ["Si", 0.4961, 0.4967, 0.5875], ["Si", 0.666, 0.8339, 0.5865], ["Si", 0.4997, 0.0029, 0.586], ["Si", 0.6683, 0.3368, 0.5852], ["Si", 0.8334, 0.6703, 0.5851], ["Si", 0.8354, 0.1661, 0.5863], ["C", 0.1672, 0.6691, 0.5737], ["C", 0.333, 0.0012, 0.572], ["C", 0.1664, 0.1668, 0.5723], ["C", 0.331, 0.4993, 0.574], ["C", 0.5, 0.8352, 0.5727], ["C", 0.5, 0.3337, 0.5724], ["C", 0.6638, 0.6648, 0.5735], ["C", 0.8311, 1.0, 0.5715], ["C", 0.6693, 0.1697, 0.5733], ["C", 0.8332, 0.5031, 0.5722], ["C", 0.9999, 0.8342, 0.5715], ["C", 0.9995, 0.3351, 0.573], ["Si", 0.1671, 0.6671, 0.5326], ["Si", 0.3332, 0.9999, 0.5318], ["Si", 0.1669, 0.1671, 0.5319], ["Si", 0.3329, 0.4999, 0.5329], ["Si", 0.4999, 0.8334, 0.5325], ["Si", 0.5001, 0.3336, 0.5321], ["Si", 0.6655, 0.6659, 0.5326], ["Si", 0.8322, 0.9999, 0.5317], ["Si", 0.6675, 0.1671, 0.5324], ["Si", 0.8331, 0.5004, 0.5319], ["Si", 0.9999, 0.8332, 0.5315], ["Si", 1.0, 0.3337, 0.5324], ["C", 0.1667, 0.5, 0.5187], ["C", 0.3333, 0.8333, 0.5187], ["C", 0.1667, 1.0, 0.5187], ["C", 0.3333, 0.3333, 0.5187], ["C", 0.5, 0.6667, 0.5187], ["C", 0.5, 0.1667, 0.5187], ["C", 0.6667, 0.5, 0.5187], ["C", 0.8333, 0.8333, 0.5187], ["C", 0.6667, 1.0, 0.5187], ["C", 0.8333, 0.3333, 0.5187], ["C", 0.0, 0.6667, 0.5187], ["C", 0.0, 0.1667, 0.5187], ["Si", 0.1667, 0.5, 0.4782], ["Si", 0.3333, 0.8333, 0.4782], ["Si", 0.1667, 1.0, 0.4782], ["Si", 0.3333, 0.3333, 0.4782], ["Si", 0.5, 0.6667, 0.4782], ["Si", 0.5, 0.1667, 0.4782], ["Si", 0.6667, 0.5, 0.4782], ["Si", 0.8333, 0.8333, 0.4782], ["Si", 0.6667, 1.0, 0.4782], ["Si", 0.8333, 0.3333, 0.4782], ["Si", 0.0, 0.6667, 0.4782], ["Si", 0.0, 0.1667, 0.4782], ["C", 0.1667, 0.6667, 0.4647], ["C", 0.3333, 0.0, 0.4647], ["C", 0.1667, 0.1667, 0.4647], ["C", 0.3333, 0.5, 0.4647], ["C", 0.5, 0.8333, 0.4647], ["C", 0.5, 0.3333, 0.4647], ["C", 0.6667, 0.6667, 0.4647], ["C", 0.8333, 0.0, 0.4647], ["C", 0.6667, 0.1667, 0.4647], ["C", 0.8333, 0.5, 0.4647], ["C", 0.0, 0.8333, 0.4647], ["C", 0.0, 0.3333, 0.4647], ["Si", 0.1667, 0.6667, 0.4244], ["Si", 0.3333, 0.0, 0.4244], ["Si", 0.1667, 0.1667, 0.4244], ["Si", 0.3333, 0.5, 0.4244], ["Si", 0.5, 0.8333, 0.4244], ["Si", 0.5, 0.3333, 0.4244], ["Si", 0.6667, 0.6667, 0.4244], ["Si", 0.8333, 0.0, 0.4244], ["Si", 0.6667, 0.1667, 0.4244], ["Si", 0.8333, 0.5, 0.4244], ["Si", 0.0, 0.8333, 0.4244], ["Si", 0.0, 0.3333, 0.4244], ["C", 1.0, 0.5, 0.4111], ["C", 0.1667, 0.8333, 0.4111], ["C", 0.0, 0.0, 0.4111], ["C", 0.1667, 0.3333, 0.4111], ["C", 0.3333, 0.6667, 0.4111], ["C", 0.3333, 0.1667, 0.4111], ["C", 0.5, 0.5, 0.4111], ["C", 0.6667, 0.8333, 0.4111], ["C", 0.5, 1.0, 0.4111], ["C", 0.6667, 0.3333, 0.4111], ["C", 0.8333, 0.6667, 0.4111], ["C", 0.8333, 0.1667, 0.4111], ["Si", 1.0, 0.5, 0.3706], ["Si", 0.1667, 0.8333, 0.3706], ["Si", 0.0, 0.0, 0.3706], ["Si", 0.1667, 0.3333, 0.3706], ["Si", 0.3333, 0.6667, 0.3706], ["Si", 0.3333, 0.1667, 0.3706], ["Si", 0.5, 0.5, 0.3706], ["Si", 0.6667, 0.8333, 0.3706], ["Si", 0.5, 1.0, 0.3706], ["Si", 0.6667, 0.3333, 0.3706], ["Si", 0.8333, 0.6667, 0.3706], ["Si", 0.8333, 0.1667, 0.3706], ["C", 0.1667, 0.6667, 0.3571], ["C", 0.3333, 0.0, 0.3571], ["C", 0.1667, 0.1667, 0.3571], ["C", 0.3333, 0.5, 0.3571], ["C", 0.5, 0.8333, 0.3571], ["C", 0.5, 0.3333, 0.3571], ["C", 0.6667, 0.6667, 0.3571], ["C", 0.8333, 0.0, 0.3571], ["C", 0.6667, 0.1667, 0.3571], ["C", 0.8333, 0.5, 0.3571], ["C", 0.0, 0.8333, 0.3571], ["C", 0.0, 0.3333, 0.3571], ["H", 0.1667, 0.6667, 0.3342], ["H", 0.3333, 0.0, 0.3342], ["H", 0.1667, 0.1667, 0.3342], ["H", 0.3333, 0.5, 0.3342], ["H", 0.5, 0.8333, 0.3342], ["H", 0.5, 0.3333, 0.3342], ["H", 0.6667, 0.6667, 0.3342], ["H", 0.8333, 0.0, 0.3342], ["H", 0.6667, 0.1667, 0.3342], ["H", 0.8333, 0.5, 0.3342], ["H", 0.0, 0.8333, 0.3342], ["H", 0.0, 0.3333, 0.3342], ["Si", 0.9992, 0.4977, 0.9984], ["Si", 0.1675, 0.8342, 0.0002], ["Si", 0.9986, 0.9994, 0.0016], ["Si", 0.1715, 0.3333, 0.9991], ["Si", 0.3304, 0.6639, 0.0005], ["Si", 0.3359, 0.1678, 0.9988], ["Si", 0.5006, 0.5002, 0.0009], ["Si", 0.6686, 0.8332, 0.9995], ["Si", 0.5008, 0.9942, 0.9998], ["Si", 0.6641, 0.3269, 0.0001], ["Si", 0.833, 0.6658, 0.0013], ["Si", 0.8327, 0.165, 0.9999], ["C", 0.1643, 0.6662, 0.0129], ["C", 0.335, 0.0004, 0.0123], ["C", 0.1687, 0.1658, 0.0129], ["C", 0.3336, 0.4989, 0.0137], ["C", 0.4999, 0.8297, 0.0136], ["C", 0.5, 0.3325, 0.0133], ["C", 0.6674, 0.6661, 0.0135], ["C", 0.833, 0.9993, 0.014], ["C", 0.6656, 0.1628, 0.0136], ["C", 0.8319, 0.4973, 0.0127], ["C", 0.0004, 0.8325, 0.0139], ["C", 0.003, 0.3332, 0.0123], ["Si", 0.1659, 0.6665, 0.0535], ["Si", 0.3337, 0.0003, 0.0534], ["Si", 0.1673, 0.1669, 0.0536], ["Si", 0.333, 0.4995, 0.0538], ["Si", 0.5003, 0.8328, 0.0537], ["Si", 0.4997, 0.3329, 0.0537], ["Si", 0.6666, 0.6665, 0.0539], ["Si", 0.8328, 0.9999, 0.0539], ["Si", 0.6664, 0.1657, 0.0537], ["Si", 0.8329, 0.4993, 0.0535], ["Si", 0.0001, 0.833, 0.0542], ["Si", 0.0009, 0.3335, 0.0531], ["C", 0.1667, 0.5, 0.0672], ["C", 0.3333, 0.8333, 0.0672], ["C", 0.1667, 1.0, 0.0672], ["C", 0.3333, 0.3333, 0.0672], ["C", 0.5, 0.6667, 0.0672], ["C", 0.5, 0.1667, 0.0672], ["C", 0.6667, 0.5, 0.0672], ["C", 0.8333, 0.8333, 0.0672], ["C", 0.6667, 1.0, 0.0672], ["C", 0.8333, 0.3333, 0.0672], ["C", 0.0, 0.6667, 0.0672], ["C", 0.0, 0.1667, 0.0672], ["Si", 0.1667, 0.5, 0.1077], ["Si", 0.3333, 0.8333, 0.1077], ["Si", 0.1667, 1.0, 0.1077], ["Si", 0.3333, 0.3333, 0.1077], ["Si", 0.5, 0.6667, 0.1077], ["Si", 0.5, 0.1667, 0.1077], ["Si", 0.6667, 0.5, 0.1077], ["Si", 0.8333, 0.8333, 0.1077], ["Si", 0.6667, 1.0, 0.1077], ["Si", 0.8333, 0.3333, 0.1077], ["Si", 0.0, 0.6667, 0.1077], ["Si", 0.0, 0.1667, 0.1077], ["C", 0.1667, 0.6667, 0.1211], ["C", 0.3333, 0.0, 0.1211], ["C", 0.1667, 0.1667, 0.1211], ["C", 0.3333, 0.5, 0.1211], ["C", 0.5, 0.8333, 0.1211], ["C", 0.5, 0.3333, 0.1211], ["C", 0.6667, 0.6667, 0.1211], ["C", 0.8333, 0.0, 0.1211], ["C", 0.6667, 0.1667, 0.1211], ["C", 0.8333, 0.5, 0.1211], ["C", 0.0, 0.8333, 0.1211], ["C", 0.0, 0.3333, 0.1211], ["Si", 0.1667, 0.6667, 0.1615], ["Si", 0.3333, 0.0, 0.1615], ["Si", 0.1667, 0.1667, 0.1615], ["Si", 0.3333, 0.5, 0.1615], ["Si", 0.5, 0.8333, 0.1615], ["Si", 0.5, 0.3333, 0.1615], ["Si", 0.6667, 0.6667, 0.1615], ["Si", 0.8333, 0.0, 0.1615], ["Si", 0.6667, 0.1667, 0.1615], ["Si", 0.8333, 0.5, 0.1615], ["Si", 0.0, 0.8333, 0.1615], ["Si", 0.0, 0.3333, 0.1615], ["C", 1.0, 0.5, 0.1748], ["C", 0.1667, 0.8333, 0.1748], ["C", 0.0, 0.0, 0.1748], ["C", 0.1667, 0.3333, 0.1748], ["C", 0.3333, 0.6667, 0.1748], ["C", 0.3333, 0.1667, 0.1748], ["C", 0.5, 0.5, 0.1748], ["C", 0.6667, 0.8333, 0.1748], ["C", 0.5, 1.0, 0.1748], ["C", 0.6667, 0.3333, 0.1748], ["C", 0.8333, 0.6667, 0.1748], ["C", 0.8333, 0.1667, 0.1748], ["Si", 1.0, 0.5, 0.2153], ["Si", 0.1667, 0.8333, 0.2153], ["Si", 0.0, 0.0, 0.2153], ["Si", 0.1667, 0.3333, 0.2153], ["Si", 0.3333, 0.6667, 0.2153], ["Si", 0.3333, 0.1667, 0.2153], ["Si", 0.5, 0.5, 0.2153], ["Si", 0.6667, 0.8333, 0.2153], ["Si", 0.5, 1.0, 0.2153], ["Si", 0.6667, 0.3333, 0.2153], ["Si", 0.8333, 0.6667, 0.2153], ["Si", 0.8333, 0.1667, 0.2153], ["C", 0.1667, 0.6667, 0.2288], ["C", 0.3333, 0.0, 0.2288], ["C", 0.1667, 0.1667, 0.2288], ["C", 0.3333, 0.5, 0.2288], ["C", 0.5, 0.8333, 0.2288], ["C", 0.5, 0.3333, 0.2288], ["C", 0.6667, 0.6667, 0.2288], ["C", 0.8333, 0.0, 0.2288], ["C", 0.6667, 0.1667, 0.2288], ["C", 0.8333, 0.5, 0.2288], ["C", 0.0, 0.8333, 0.2288], ["C", 0.0, 0.3333, 0.2288], ["H", 0.1667, 0.6667, 0.2517], ["H", 0.3333, 0.0, 0.2517], ["H", 0.1667, 0.1667, 0.2517], ["H", 0.3333, 0.5, 0.2517], ["H", 0.5, 0.8333, 0.2517], ["H", 0.5, 0.3333, 0.2517], ["H", 0.6667, 0.6667, 0.2517], ["H", 0.8333, 0.0, 0.2517], ["H", 0.6667, 0.1667, 0.2517], ["H", 0.8333, 0.5, 0.2517], ["H", 0.0, 0.8333, 0.2517], ["H", 0.0, 0.3333, 0.2517], ["O", 0.8905, 0.4432, 0.8583], ["Nb", 0.866, 0.2737, 0.8732], ["La", 0.7558, 0.9035, 0.8332], ["O", 0.6565, 0.3123, 0.9653], ["O", 0.7815, 0.1176, 0.8502], ["O", 0.6701, 0.8361, 0.621], ["Nb", 0.1537, 0.5865, 0.7546], ["O", 0.5747, 0.4373, 0.7769], ["O", 0.3895, 0.5115, 0.913], ["Nb", 0.0008, 0.8314, 0.9431], ["O", 0.2261, 0.8082, 0.8196], ["O", 0.1621, 0.8571, 0.621], ["O", 0.4815, 0.4734, 0.6227], ["O", 0.8466, 0.0261, 0.792], ["Nb", 0.135, 0.04, 0.8796], ["O", 0.9952, 0.993, 0.9664], ["O", 0.8064, 0.405, 0.7815], ["O", 0.4969, 0.0135, 0.6202], ["Nb", 0.5953, 0.5541, 0.8128], ["O", 0.8177, 0.0645, 0.6742], ["La", 0.3043, 0.5038, 0.6563], ["O", 0.3288, 0.781, 0.7563], ["La", 0.8191, 0.4688, 0.9328], ["O", 0.0431, 0.1901, 0.7429], ["O", 0.4953, 0.4975, 0.9655], ["O", 0.5723, 0.6431, 0.8461], ["O", 0.4459, 0.7199, 0.6852], ["O", 0.7281, 0.4154, 0.726], ["La", 0.2451, 0.9314, 0.7773], ["Nb", 0.5529, 0.3718, 0.7064], ["O", 0.2141, 0.9225, 0.8799], ["O", 0.5283, 0.3462, 0.9181], ["O", 0.0805, 0.2894, 0.6748], ["O", 0.37, 0.4491, 0.812], ["O", 0.6729, 0.477, 0.6687], ["O", 0.2304, 0.2189, 0.909], ["O", 0.4451, 0.0716, 0.8499], ["O", 0.6715, 0.8303, 0.9649], ["O", 0.3443, 0.1716, 0.6205], ["O", 0.8049, 0.6573, 0.8076], ["La", 0.8939, 0.258, 0.7107], ["La", 0.3058, 0.4333, 0.868], ["O", 0.863, 0.3753, 0.6717], ["La", 0.3729, 0.6754, 0.8071], ["O", 0.5189, 0.2039, 0.6754], ["La", 0.4866, 0.7478, 0.935], ["Nb", 0.0134, 0.8466, 0.6438], ["O", 0.5092, 0.8731, 0.8377], ["O", 0.5493, 0.5286, 0.7226], ["O", 0.3201, 0.657, 0.9661], ["Nb", 0.9198, 0.0068, 0.7584], ["O", 0.9878, 0.4943, 0.9637], ["Nb", 0.848, 0.5014, 0.6499], ["La", 0.9814, 0.5856, 0.8181], ["O", 0.8332, 0.1624, 0.9654], ["Nb", 0.4889, 0.3021, 0.646], ["O", 0.8437, 0.6781, 0.9651], ["La", 0.8035, 0.6376, 0.7549], ["La", 0.9928, 0.176, 0.9345], ["O", 0.6913, 0.1508, 0.7446], ["Nb", 0.3595, 0.8545, 0.8613], ["O", 0.0431, 0.6796, 0.7655], ["La", 0.5139, 0.7381, 0.7305], ["O", 0.3423, 0.6746, 0.6223], ["O", 0.4493, 0.2313, 0.7357], ["O", 0.0205, 0.9117, 0.765], ["O", 0.3483, 0.1821, 0.9629], ["O", 0.0627, 0.4934, 0.722], ["O", 0.2711, 0.6467, 0.8583], ["O", 0.0033, 0.966, 0.9133], ["Nb", 0.4232, 0.1976, 0.8275], ["O", 0.5745, 0.3816, 0.8354], ["O", 0.594, 0.706, 0.7887], ["O", 0.7736, 0.8622, 0.7356], ["O", 0.0474, 0.3005, 0.8835], ["O", 0.496, 0.9795, 0.9647], ["O", 0.0388, 0.9958, 0.668], ["O", 0.2816, 0.2002, 0.8555], ["O", 0.673, 0.3567, 0.6212], ["Nb", 0.641, 0.2698, 0.7637], ["O", 0.9671, 0.7025, 0.9149], ["O", 0.7648, 0.2374, 0.908], ["O", 0.159, 0.8464, 0.964], ["O", 0.2729, 0.1449, 0.7988], ["O", 0.973, 0.6899, 0.6685], ["O", 0.3974, 0.3552, 0.6756], ["O", 0.9882, 0.9924, 0.6184], ["O", 0.3139, 0.5376, 0.7526], ["O", 0.8485, 0.1576, 0.6213], ["La", 0.3135, 0.3306, 0.7648], ["O", 0.1459, 0.3072, 0.6217], ["O", 0.119, 0.5055, 0.7919], ["Nb", 0.3797, 0.3558, 0.9365], ["Nb", 0.9785, 0.1389, 0.6496], ["O", 0.1893, 0.3269, 0.9636], ["O", 0.4467, 0.8942, 0.8975], ["O", 0.8525, 0.6852, 0.6209], ["La", 0.5034, 0.116, 0.9295], ["La", 0.5718, 0.9159, 0.6523], ["O", 0.986, 0.9707, 0.8546], ["O", 0.5118, 0.1462, 0.7926], ["O", 0.9804, 0.5047, 0.6207]]}, "definitions": "The barrier for holes is the channel's valence edge less the insulator's, and that for electrons is the insulator's conduction edge less the channel's. By our own rule, the glass's valence edge passes over one filled level for every 20 anions, which in oxides usually puts it 0.2 to 0.7 eV under the highest, and with nitrogen can put it further. Its conduction edge passes over up to as many empty levels that are spread over fewer than ten atoms.", "run_times": ["r²SCAN and HSE06 on the channel's crystal (8 atoms): 8 s on 16 vCPUs (Intel Xeon).", "melt, quench and vibrations of the glass with PET-MAD, 6 runs (96 atoms): 1,830 to 2,358 s each on 4 vCPUs (AMD EPYC).", "r²SCAN relaxation of the glass in the DFT code, 6 runs (96 atoms): 200 to 916 s each on 16 vCPUs (AMD EPYC).", "levels of the glass in the DFT code, once with HSE06 and twice with dielectric-dependent PBE0, 6 runs (96 atoms): 263 to 400 s each on 16 vCPUs (AMD EPYC, Intel Xeon).", "melt and quench of the insulator on the channel with PET-MAD, 10 runs (270 atoms): 565 to 1,582 s each on 16 vCPUs (AMD EPYC, Intel Xeon).", "r²SCAN relaxation of the stack in the DFT code, 10 runs (366 atoms): 284 to 599 s each on 16 vCPUs (AMD EPYC, Intel Xeon)."]}